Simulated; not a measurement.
{"formula": "Y2MnCu3Ga4", "space_group": "P-4m2", "property": "plasma frequency and Fermi velocity", "method": {"name": "r²SCAN", "program": "The DFT code and BoltzTraP2 26.3.1", "known_error": "In our tests on 28 metals, its plasma frequencies missed the measured ones by 13% in the median and were mostly too high, most of all in the magnets Fe and FeSn, at 1.7 and 2.6 times the measured."}, "notes": ["BoltzTraP2 interpolated the bands from 1020 irreducible k-points. The sums over the Fermi surface are at 300 K, without spin–orbit coupling. The plasma frequency is Drude's, unscreened. All electrons are taken to have one mean free path λ, which isn't calculated. Correlations that make electrons heavier are left out.", "These are the figures of the magnetic order that is given, and can change much with that order.", "The remaining notes are on the crystal's structure and ground state.", "r²SCAN can give a metal moments that are too large, or that the real one lacks, and can choose the wrong order."], "structure": {"cell": {"a": 4.048, "c": 10.489}, "sites": [["Y", "2g", 0, 0.5, 0.2551], ["Mn", "1a", 0, 0, 0], ["Cu", "1b", 0.5, 0.5, 0], ["Cu", "2g", 0, 0.5, 0.632], ["Ga", "1c", 0.5, 0.5, 0.5], ["Ga", "1d", 0, 0, 0.5], ["Ga", "2g", 0, 0.5, 0.8585]], "relaxed_in": "r²SCAN", "starting_structure": "a calculated one from the Alexandria database"}, "values": {"plasma_frequency_eV": 4.39, "rms_fermi_velocity_1e5_m_per_s": 5.49, "resistivity_times_mean_free_path_1e-16_ohm_m2": 15.0, "lowest_plasma_frequency_eV": 1.93, "highest_plasma_frequency_eV": 5.2, "resistivity_times_mean_free_path_along_best_axis_1e-16_ohm_m2": 10.9, "resistivity_times_mean_free_path_along_worst_axis_1e-16_ohm_m2": 63.2}, "ground_state": {"method": "r²SCAN", "program": "dft", "energy_above_hull_meV_per_atom": 25, "magnetic_order": "antiferromagnetic"}, "notes_on_the_results": {"notes": ["The plasma frequency is 5.20 eV in the ab plane and 1.93 along c, with a root mean square of 4.39. On their own k-mesh, these sums have 0.42 states per eV and atom at the Fermi level.", "The resistivity times λ is 10.9 × 10⁻¹⁶ Ω m² in the ab plane and 63.2 along c, with a harmonic mean of 15.0."]}, "run_times": {"this_property": ["r²SCAN single point with band energies, 12 runs (20 atoms, 288 k-points, spin-polarised): from 62 s (bands at 40 k-points) to 3.8 min (bands at 320 k-points) on 16 vCPUs (AMD EPYC), summing to 32 min.", "BoltzTraP2, band interpolation and Boltzmann transport, 5 runs (20 atoms, 28 bands): from 10 s (40 irreducible k-points) to 20 s (1,020 irreducible k-points) on 4 vCPUs (AMD EPYC), summing to 65 s.", "Together these used 8.7 vCPU-hours."]}}